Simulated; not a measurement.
{"formula": "C2H2BrN3Zn", "space_group": "P2_1/c", "property": "Seebeck coefficient against doping and temperature", "of": {"carriers": "holes"}, "method": {"name": "Boltzmann equation at a constant relaxation time, on r²SCAN's bands with spin–orbit coupling and without rVV10", "program": "The DFT code and BoltzTraP2 26.3.1", "known_error": "In our only tests with gaps over 1 eV in r²SCAN, on three oxides and TiCoSb, whose gaps reach 2.2 eV, it fell short of all 14 measured coefficients, typically by a third. Our checks add no k-points between the lines that a note describes, so a value can occasionally be off by several times what they show, above all where many bands cross near an edge, as in a supercell."}, "notes": ["Each mass is that of one parabolic band with as many holes and the same conductivity or Seebeck coefficient.", "The values without an axis are for grains of all orientations side by side. In so low a symmetry the axes are the conductivity's principal ones, which are found anew at each doping and temperature.", "While one sign of carrier conducts, the coefficient depends on how the relaxation time changes with energy, and not on its length. The second set of values has scattering in proportion to the density of states, which in doped crystals missed measurements by more, nearly always falling short, and sometimes had the wrong sign.", "Doping only moves the Fermi level in the static crystal's bands, which is crude at 10²¹ per cm³. Phonon drag and polarons are left out, and whether the crystal can be so doped or so heated isn't calculated.", "The remaining notes are on the crystal's structure and ground state.", "The gap in r²SCAN+rVV10 is typically 20 to 30% too narrow, by our tests."], "caution": "Some of these results are doubtful; see the notes after them.", "structure": {"cell": {"a": 6.256, "b": 9.613, "c": 9.727, "beta": 115.69}, "sites": [["Zn", "4e", 0.2287, 0.0739, 0.1806], ["C", "4e", 0.0402, 0.6793, 0.7732], ["C", "4e", 0.2364, 0.2506, 0.4336], ["N", "4e", 0.0419, 0.5974, 0.6647], ["N", "4e", 0.1309, 0.2239, 0.2834], ["N", "4e", 0.137, 0.1428, 0.9691], ["H", "4e", 0.1589, 0.6667, 0.8928], ["H", "4e", 0.3814, 0.1912, 0.5164], ["Br", "4e", 0.3588, 0.5495, 0.181]], "relaxed_in": "r²SCAN+rVV10", "starting_structure": "a measured one from the Crystallography Open Database"}, "values": {"net_doping_per_cm3": [1e+18, 1e+19, 1e+20, 1e+21], "seebeck_coefficient_microvolt_per_K": {"300 K": [758, 560, 361, 162], "600 K": [801, 603, 404, 203], "900 K": [824, 626, 427, 227]}, "seebeck_coefficient_with_scattering_by_density_of_states_microvolt_per_K": {"300 K": [729, 531, 333, 142], "600 K": [796, 598, 400, 202], "900 K": [828, 629, 431, 232]}, "seebeck_coefficient_by_axis_microvolt_per_K": {"best conducting": {"300 K": [759, 561, 362, 165], "600 K": [804, 606, 407, 207], "900 K": [825, 627, 428, 227]}, "second": {"300 K": [757, 559, 360, 159], "600 K": [797, 599, 400, 199], "900 K": [821, 622, 424, 223]}, "third": {"300 K": [760, 561, 363, 162], "600 K": [804, 606, 407, 207], "900 K": [832, 634, 435, 235]}}, "conductivity_over_relaxation_time_1e18_per_ohm_m_s": {"300 K": [0.0022, 0.022, 0.21, 1.8], "600 K": [0.0012, 0.012, 0.12, 1.0], "900 K": [0.0008, 0.008, 0.079, 0.74]}, "conductivity_over_relaxation_time_by_axis_1e18_per_ohm_m_s": {"best conducting": {"300 K": [0.0029, 0.029, 0.28, 2.4], "600 K": [0.0016, 0.016, 0.16, 1.4], "900 K": [0.0011, 0.011, 0.11, 1.0]}, "second": {"300 K": [0.0027, 0.027, 0.26, 2.3], "600 K": [0.0014, 0.014, 0.14, 1.3], "900 K": [0.00095, 0.0095, 0.094, 0.87]}, "third": {"300 K": [0.00092, 0.0092, 0.091, 0.78], "600 K": [0.0005, 0.005, 0.05, 0.45], "900 K": [0.00035, 0.0035, 0.035, 0.33]}}, "fermi_level_below_the_valence_band_top_eV": {"300 K": [-0.18, -0.12, -0.06, 0.0], "600 K": [-0.42, -0.3, -0.18, -0.05], "900 K": [-0.66, -0.48, -0.3, -0.12]}, "conductivity_mass_in_electron_masses": {"300 K": [13, 13, 13, 15], "600 K": [24, 24, 24, 27], "900 K": [35, 35, 36, 38]}, "seebeck_mass_in_electron_masses": {"300 K": [7.8, 7.8, 7.7, 6.8], "600 K": [5.4, 5.4, 5.4, 4.9], "900 K": [4.3, 4.3, 4.3, 4.0]}, "highest_power_factor_over_relaxation_time_1e10_W_per_m_K2_s": {"300 K": 5.0, "600 K": 4.3, "900 K": 3.8}, "doping_at_that_power_factor_per_cm3": {"300 K": 7e+20, "600 K": 1e+21, "900 K": 1e+21}, "seebeck_coefficient_at_that_power_factor_microvolt_per_K": {"300 K": 196, "600 K": 203, "900 K": 227}, "gap_of_these_bands_eV": 4.77}, "ground_state": {"method": "r²SCAN+rVV10", "program": "dft", "energy_above_hull_meV_per_atom": 115, "magnetic_order": "none"}, "notes_on_the_results": {"notes": ["The holes are so heavy that they may hop rather than move in bands, which the calculation assumes.", "The bands have a gap of 4.77 eV, against a gap of 4.84 eV without spin–orbit coupling.", "Within 0.3 eV of their top, the valence bands have maxima at Γ (one valley), at the zone-boundary point k = (0.5, 0, 0) (one valley, 0.01 eV lower), at the zone-boundary point k = (0, 0, 0.5) (one valley, 0.02 eV lower), at a point near k = (0.18, 0, −0.06) (2 valleys, 0.11 eV lower) and further off at other points. Here k is in the reciprocal axes of the conventional cell. Valleys with a barrier of under 15 meV between them count as one. Where two bands cross, the interpolation can make the crossing look like a valley.", "The sums count the calculated bands' states within 1.2 eV of the band edges, with BoltzTraP2's limit on the Fermi function's argument (fd._FD_XMAX) set to 60. For the second set, our script finds the mean squared velocity at each energy in bins of 0.005 meV, on up to eight randomly shifted k-meshes.", "BoltzTraP2 interpolated the bands from 308 k-points that symmetry leaves distinct, and misses further points near the edges by about 1 meV. The crystal's lattice planes lie up to 9.6 Å apart, so each k-point near a band edge was put on a line of 12 across the zone, at right angles to those planes. As a check, the sums were repeated with lines of half as many, and with a Fourier series that is smoother from one line to the next, each time with other random shifts. That changes the given tables of Seebeck coefficients and conductivities by 3% or less, with a coefficient's size taken as at least 86 μV/K and at most 500.", "The highest power factor is sought among the dopings of 10¹⁷ to 10²¹ per cm³ that give the coefficient the carriers' own sign, and leave the Fermi level within 0.5 eV of the gap. At 600 and 900 K it is still rising at one of those limits."]}, "run_times": {"this_property": ["r²SCAN single point (36 atoms, 20 k-points): 20 s on 4 vCPUs (AMD EPYC).", "r²SCAN single point (36 atoms, 72 k-points): 12 s on 16 vCPUs (AMD EPYC).", "r²SCAN single point with band energies, 3 runs (36 atoms, 20 k-points): from 9 s (bands at 21 k-points) to 20 s (bands at 72 k-points) on 16 vCPUs (AMD EPYC), summing to 40 s.", "r²SCAN+SOC single point with band energies, 2 runs (36 atoms, 20 k-points): 45 s (bands at 26 k-points) and 1.9 min (bands at 86 k-points) on 16 vCPUs (Intel Xeon).", "r²SCAN+SOC single point with band energies, 2 runs (36 atoms, 20 k-points, bands at 119 k-points): 1.7 to 4.2 min each on 16 vCPUs (Intel Xeon).", "BoltzTraP2, band interpolation and Boltzmann transport, 3 runs (36 atoms, 23 bands): from 11 s to 18 s (both of those: 308 irreducible k-points) on 4 vCPUs (AMD EPYC), summing to 44 s.", "BoltzTraP2, band interpolation and search for valleys (36 atoms, 23 bands, 76 irreducible k-points): 2 s on 4 vCPUs (AMD EPYC).", "Together these used 2.6 vCPU-hours."]}}